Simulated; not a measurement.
{"material": "amorphous Ti₀.₈Mg₀.₂O₁.₅₄N₀.₁₇ on 4H-SiC", "family": "amorphous insulators on GaN and silicon carbide", "design": {"channel": "4H-SiC", "host": "Ti", "guest": "Mg", "share": 0.2, "nitrogen": 0.1}, "what": "one cell of amorphous Ti₀.₈Mg₀.₂O₁.₅₄N₀.₁₇", "formula": "Mg8Ti32N6O63", "method": "Quenched from the melt with the learned potential PET-MAD, which also gave the vibrations, and relaxed with its cell in r²SCAN (our DFT code). The gap with vibrations is from one snapshot, so its difference from the gap at rest is noisy. A gap is at Γ. It passes over one filled level for every 20 anions, and up to as many empty ones that are spread over fewer than ten atoms. The optical permittivity is from r²SCAN in VASP.", "check_against_measurements": {"summary": "Barriers for holes were compared with 18 photoemission values from three groups, mostly of simple oxides on GaN. A change of insulator within one group's values was 0.63 eV off, against 1.03 eV for predicting no change, but among the metal oxides alone it was hardly better than predicting no change. Barriers for electrons failed the same check (1.6 eV off, no better than no change), and oxynitrides, the interface's own dipole and the other properties are unchecked.", "properties": {"barrier for holes": {"bar": "missed, with an error in a change of 0.63 eV, where 0.5 was allowed and predicting no change gives 1.03", "least_change_taken_as_resolved": "0.65 eV"}}, "failed": {"barrier for electrons": "an error in a change of 1.63 eV, against a bar of 0.50 and 1.60 for predicting no change"}}, "known_limit": "Against 12 measured cases on GaN and SiC, ten of this method's conduction edges were within about 0.8 eV, as often high as low. MgO's was about 3 eV too low, and that of an oxide of Al and Ti 1.5 eV too high. So a change in the barrier for electrons between insulators was no better than predicting none.", "caveats": ["By our own rule, a cell is partly crystallised if its cations' strongest Bragg peak is over half a perfect crystal's. Glassy ones have 0.15 to 0.4 of it, and some lie between.", "The hybrid's gaps of these glasses can miss those of real films by about 2 eV either way. Silica's is 9.9 eV against a measured 8.9 (Afanas'ev and Stesmans, 2000), and MgO's barriers on GaN are 2.3 eV for holes and 0.1 for electrons, against a measured 1.2 and 2.8 (Supardan and colleagues, 2019)."], "quench_ps": 14.7, "partly_crystallised": false, "gap_ev": {"r2scan": 2.779, "hse06": 3.846, "dielectric_dependent_pbe0": 4.192, "dielectric_dependent_pbe0_with_vibrations": 4.083}, "cations": {"Mg": {"anions_around": 5.125, "median_bond_angstrom": 2.067}, "Ti": {"anions_around": 5.375, "median_bond_angstrom": 1.925}}, "largest_force_left_ev_angstrom": 0.051, "structure_from_learned_potential": {"lattice_angstrom": [[11.048, 0.0, 0.0], [0.0, 11.048, 0.0], [0.0, 0.0, 11.048]], "sites_fractional": [["Mg", 0.6368, 0.3713, 0.2126], ["O", 0.996, 0.9145, 0.0378], ["N", 0.3676, 0.3198, 0.865], ["Ti", 0.2268, 0.9489, 0.6835], ["O", 0.1267, 0.5558, 0.5221], ["O", 0.4115, 0.1244, 0.4243], ["O", 0.8987, 0.0422, 0.8753], ["O", 0.4788, 0.3222, 0.3009], ["O", 0.7878, 0.6901, 0.2984], ["O", 0.5913, 0.5482, 0.5312], ["Ti", 0.7602, 0.3921, 0.9697], ["O", 0.9876, 0.3885, 0.5491], ["O", 0.0854, 0.0396, 0.3332], ["O", 0.0865, 0.9253, 0.7651], ["O", 0.2608, 0.1776, 0.2598], ["Mg", 0.2169, 0.6483, 0.6478], ["Ti", 0.453, 0.0033, 0.8411], ["O", 0.9686, 0.1204, 0.6548], ["Mg", 0.6371, 0.6509, 0.3935], ["Ti", 0.3886, 0.2521, 0.7108], ["O", 0.538, 0.1755, 0.7891], ["Mg", 0.2622, 0.8436, 0.2215], ["Ti", 0.8475, 0.8823, 0.9631], ["Ti", 0.5647, 0.8937, 0.0759], ["Ti", 0.499, 0.2479, 0.9599], ["O", 0.4966, 0.2975, 0.5688], ["O", 0.0207, 0.5243, 0.2765], ["O", 0.008, 0.7789, 0.2909], ["Ti", 0.3076, 0.3586, 0.2329], ["Ti", 0.4883, 0.9843, 0.3915], ["O", 0.9461, 0.6785, 0.4913], ["O", 0.7783, 0.2298, 0.9236], ["O", 0.3573, 0.5087, 0.1849], ["Ti", 0.005, 0.0882, 0.5025], ["Ti", 0.232, 0.0838, 0.3962], ["O", 0.2863, 0.6428, 0.8117], ["Ti", 0.1293, 0.6127, 0.8937], ["O", 0.2835, 0.3738, 0.6331], ["N", 0.8032, 0.4953, 0.6206], ["O", 0.255, 0.4062, 0.3816], ["Ti", 0.38, 0.5039, 0.8642], ["Mg", 0.3599, 0.7595, 0.9389], ["O", 0.3012, 0.9238, 0.8538], ["O", 0.7456, 0.2396, 0.6496], ["Mg", 0.376, 0.0898, 0.1458], ["Ti", 0.1531, 0.9395, 0.9673], ["Ti", 0.8735, 0.8297, 0.3996], ["Ti", 0.821, 0.1186, 0.2789], ["O", 0.8129, 0.4721, 0.123], ["Ti", 0.7478, 0.6372, 0.155], ["N", 0.6047, 0.3498, 0.029], ["O", 0.326, 0.1014, 0.7184], ["Ti", 0.6452, 0.111, 0.6551], ["Ti", 0.1652, 0.3762, 0.5128], ["Ti", 0.4548, 0.4759, 0.5765], ["O", 0.4832, 0.0752, 0.9971], ["Ti", 0.4647, 0.6322, 0.1669], ["O", 0.7113, 0.9503, 0.0354], ["O", 0.9512, 0.3541, 0.983], ["O", 0.39, 0.7775, 0.1181], ["O", 0.5113, 0.9814, 0.2256], ["O", 0.1386, 0.2188, 0.4743], ["O", 0.3246, 0.9244, 0.3717], ["O", 0.1139, 0.1642, 0.9661], ["O", 0.1661, 0.7611, 0.9782], ["N", 0.4973, 0.4908, 0.7355], ["O", 0.3609, 0.2608, 0.0776], ["O", 0.3573, 0.6101, 0.541], ["O", 0.5028, 0.852, 0.5035], ["O", 0.1704, 0.0215, 0.5498], ["O", 0.6402, 0.7202, 0.7149], ["Ti", 0.9252, 0.1841, 0.9736], ["O", 0.6141, 0.7403, 0.1141], ["O", 0.2276, 0.7107, 0.3457], ["Ti", 0.2143, 0.3015, 0.9865], ["Ti", 0.0049, 0.449, 0.1221], ["O", 0.8432, 0.7333, 0.0519], ["O", 0.4688, 0.6983, 0.3333], ["O", 0.0379, 0.5838, 0.037], ["O", 0.729, 0.505, 0.8557], ["O", 0.7494, 0.9818, 0.667], ["O", 0.8137, 0.9567, 0.3088], ["O", 0.7285, 0.7947, 0.4905], ["O", 0.6967, 0.3511, 0.4266], ["O", 0.2028, 0.4628, 0.9148], ["O", 0.6163, 0.0845, 0.4892], ["O", 0.6796, 0.1918, 0.2642], ["Ti", 0.6627, 0.5555, 0.7099], ["Ti", 0.0729, 0.6426, 0.3739], ["O", 0.885, 0.1858, 0.4207], ["O", 0.4469, 0.5885, 0.9813], ["O", 0.0497, 0.6092, 0.7474], ["N", 0.1506, 0.3552, 0.1351], ["Ti", 0.9613, 0.5548, 0.6058], ["O", 0.5325, 0.9676, 0.6998], ["Ti", 0.561, 0.2456, 0.4179], ["Ti", 0.3596, 0.7491, 0.4494], ["Ti", 0.8178, 0.3396, 0.5411], ["Mg", 0.0118, 0.7493, 0.1118], ["N", 0.2276, 0.9811, 0.1013], ["O", 0.5104, 0.8625, 0.9181], ["O", 0.2688, 0.8122, 0.6045], ["O", 0.6092, 0.5476, 0.225], ["Mg", 0.1063, 0.1183, 0.17], ["O", 0.9409, 0.9287, 0.5238], ["O", 0.8635, 0.8291, 0.8101], ["Ti", 0.6379, 0.848, 0.6182], ["Ti", 0.9217, 0.9684, 0.7265], ["O", 0.9222, 0.1537, 0.1413]]}, "structure_after_r2scan": {"lattice_angstrom": [[11.143, -0.214, -0.128], [-0.214, 11.181, -0.253], [-0.128, -0.253, 10.752]], "sites_fractional": [["Mg", 0.6464, 0.3746, 0.221], ["O", 0.0013, 0.9097, 0.0353], ["N", 0.3628, 0.3207, 0.8645], ["Ti", 0.223, 0.9544, 0.6821], ["O", 0.1271, 0.5577, 0.5221], ["O", 0.4122, 0.1231, 0.4034], ["O", 0.896, 0.0381, 0.8788], ["O", 0.4835, 0.3158, 0.2914], ["O", 0.793, 0.6886, 0.2998], ["O", 0.5813, 0.54, 0.5208], ["Ti", 0.7598, 0.389, 0.9627], ["O", 0.9844, 0.3929, 0.552], ["O", 0.0851, 0.0308, 0.3277], ["O", 0.0873, 0.9361, 0.7719], ["O", 0.2492, 0.1827, 0.2572], ["Mg", 0.2163, 0.6592, 0.6488], ["Ti", 0.4501, 0.9988, 0.8477], ["O", 0.9727, 0.1265, 0.6633], ["Mg", 0.641, 0.6488, 0.3939], ["Ti", 0.3919, 0.2517, 0.7084], ["O", 0.5408, 0.2016, 0.7836], ["Mg", 0.2653, 0.8371, 0.2109], ["Ti", 0.8479, 0.881, 0.9592], ["Ti", 0.5703, 0.8825, 0.0832], ["Ti", 0.4967, 0.2545, 0.9598], ["O", 0.4807, 0.3022, 0.5561], ["O", 0.0125, 0.5182, 0.29], ["O", 0.0089, 0.7779, 0.2928], ["Ti", 0.3122, 0.3593, 0.2416], ["Ti", 0.4846, 0.9818, 0.3933], ["O", 0.9542, 0.6873, 0.4986], ["O", 0.7754, 0.2263, 0.9129], ["O", 0.3642, 0.5057, 0.1953], ["Ti", 0.0075, 0.0989, 0.5072], ["Ti", 0.2288, 0.0835, 0.3903], ["O", 0.2804, 0.6377, 0.8135], ["Ti", 0.1294, 0.6008, 0.898], ["O", 0.2713, 0.3732, 0.6462], ["N", 0.7998, 0.5037, 0.6116], ["O", 0.29, 0.4087, 0.4093], ["Ti", 0.3733, 0.4978, 0.852], ["Mg", 0.3617, 0.7515, 0.9402], ["O", 0.3011, 0.9079, 0.8454], ["O", 0.7489, 0.2517, 0.6497], ["Mg", 0.3797, 0.0977, 0.1515], ["Ti", 0.1587, 0.919, 0.9622], ["Ti", 0.8764, 0.8287, 0.3991], ["Ti", 0.8166, 0.1095, 0.2758], ["O", 0.812, 0.4772, 0.121], ["Ti", 0.7498, 0.634, 0.1494], ["N", 0.6108, 0.3507, 0.0319], ["O", 0.3393, 0.0919, 0.7265], ["Ti", 0.6551, 0.1178, 0.6658], ["Ti", 0.1653, 0.3812, 0.5167], ["Ti", 0.4389, 0.476, 0.5566], ["O", 0.4831, 0.0867, 0.9956], ["Ti", 0.4692, 0.6273, 0.1645], ["O", 0.7156, 0.9435, 0.038], ["O", 0.9455, 0.3542, 0.9879], ["O", 0.3975, 0.7706, 0.1216], ["O", 0.5149, 0.9757, 0.2257], ["O", 0.1316, 0.2266, 0.4648], ["O", 0.3231, 0.9215, 0.3711], ["O", 0.107, 0.1725, 0.9733], ["O", 0.1729, 0.7535, 0.9915], ["N", 0.4883, 0.4886, 0.7252], ["O", 0.3584, 0.2642, 0.08], ["O", 0.3591, 0.6225, 0.5485], ["O", 0.4993, 0.8619, 0.5174], ["O", 0.1756, 0.0422, 0.5524], ["O", 0.6335, 0.7173, 0.7125], ["Ti", 0.9201, 0.184, 0.972], ["O", 0.6173, 0.7326, 0.1115], ["O", 0.229, 0.7055, 0.3377], ["Ti", 0.2135, 0.3029, 0.9893], ["Ti", 0.0108, 0.449, 0.1275], ["O", 0.8415, 0.7324, 0.0446], ["O", 0.4754, 0.7025, 0.3384], ["O", 0.0404, 0.5841, 0.0453], ["O", 0.7199, 0.4971, 0.849], ["O", 0.7569, 0.9902, 0.6579], ["O", 0.8159, 0.949, 0.3095], ["O", 0.7284, 0.7961, 0.4933], ["O", 0.6977, 0.3512, 0.4147], ["O", 0.1928, 0.4533, 0.9052], ["O", 0.6051, 0.0913, 0.5018], ["O", 0.6778, 0.1764, 0.2626], ["Ti", 0.654, 0.5544, 0.7028], ["Ti", 0.0735, 0.6471, 0.3769], ["O", 0.8837, 0.1821, 0.4214], ["O", 0.4424, 0.5802, 0.98], ["O", 0.0428, 0.6117, 0.7543], ["N", 0.1582, 0.3712, 0.1403], ["Ti", 0.959, 0.5591, 0.6043], ["O", 0.5569, 0.976, 0.7261], ["Ti", 0.559, 0.2441, 0.415], ["Ti", 0.361, 0.7498, 0.4479], ["Ti", 0.8172, 0.3458, 0.5372], ["Mg", 0.0077, 0.75, 0.1099], ["N", 0.2368, 0.9796, 0.0959], ["O", 0.5035, 0.8613, 0.9257], ["O", 0.2527, 0.8189, 0.5945], ["O", 0.6109, 0.5479, 0.2254], ["Mg", 0.1, 0.0984, 0.1584], ["O", 0.949, 0.9331, 0.5303], ["O", 0.8592, 0.8306, 0.7966], ["Ti", 0.6403, 0.8497, 0.6232], ["Ti", 0.9217, 0.9668, 0.718], ["O", 0.9191, 0.148, 0.1408]]}, "run_times": ["r²SCAN and HSE06 on the channel's crystal in our DFT code (8 atoms): 8 s on 16 vCPUs (Intel Xeon).", "melt, quench and vibrations of the glass with PET-MAD, 6 runs (109 atoms): 1,900 to 3,151 s each on 4 vCPUs (AMD EPYC).", "r²SCAN relaxation of the glass in our DFT code, 6 runs (109 atoms): 133 to 521 s each on 16 vCPUs (AMD EPYC, Intel Xeon).", "levels of the glass in our DFT code, once with HSE06 and twice with dielectric-dependent PBE0, 6 runs (109 atoms): 459 to 839 s each on 16 vCPUs (AMD EPYC, Intel Xeon).", "melt and quench of the insulator on the channel with PET-MAD, 10 runs (288 atoms): 642 to 1,975 s each on 16 vCPUs (AMD EPYC, Intel Xeon).", "r²SCAN relaxation of the stack in our DFT code, 10 runs (384 atoms): 192 to 685 s each on 16 vCPUs (AMD EPYC, Intel Xeon)."]}